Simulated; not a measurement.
{"formula": "Ca4Mn3O10", "space_group": "Pbca", "property": "effective masses", "method": {"name": "r²SCAN+U without spin–orbit coupling or phonons, as the bare bands' conductivity masses, averaged over each edge's carriers at 300 K", "program": "The DFT code and BoltzTraP2 26.3.1"}, "notes": ["A carrier's mass is the harmonic mean over directions.", "The distance to the next band is the least at one k-point, among the states within 0.1 eV of the edge.", "The moments are held in their order, which a real crystal may have lost at 300 K. Another order, even of nearly the same energy, can halve or double a heavy mass.", "Values are capped at 50 mₑ. A heavier mass is only rough, and the interpolation's noise can make it far too light.", "These masses can depend strongly on the U, and with the same U two codes differed by a quarter in one of our tests. Real carriers in such a crystal may hop as small polarons, which are left out.", "Coordinates of k are in the reciprocal axes of the conventional cell.", "The remaining notes are on the crystal's structure and ground state.", "In our tests on oxides, the gap in r²SCAN with a U missed measured ones by 0.5 eV on average, and was about as often too wide as too narrow.", "r²SCAN+U can choose the wrong magnetic order, or give one to a crystal that really has none."], "caution": "Some of these results are doubtful; see the notes after them.", "values": {"electron_mass_mₑ": 0.54, "electron_masses_by_direction_mₑ": {"along a": 0.35, "along b": 0.37, "along c": "over 50"}, "electron_density_of_states_mass_mₑ": 1.4, "effective_density_of_conduction_states_at_300_K_per_cm3": 4.3e+19, "conduction_bottom_at": "Γ", "distance_to_the_next_conduction_band_of_its_spin_eV": 0.0, "hole_mass_mₑ": 8.0, "hole_masses_by_direction_mₑ": {"along a": 4.6, "along b": 6.6, "along c": "over 50"}, "hole_density_of_states_mass_mₑ": 11, "effective_density_of_valence_states_at_300_K_per_cm3": 9.7e+20, "valence_top_at": "zone-boundary point k = (0.5, 0.5, 0)", "distance_to_the_next_valence_band_of_its_spin_eV": 0.0}, "structure": {"cell": {"a": 5.251, "b": 5.259, "c": 26.726}, "sites": [["Ca", "8c", 0.0063, 0.025, 0.2959], ["Ca", "8c", 0.0049, 0.5354, 0.9307], ["Mn", "4a", 0, 0, 0], ["Mn", "8c", 0.0009, -0.0012, 0.1405], ["O", "8c", 0.044, 0.0073, 0.7893], ["O", "8c", 0.0638, 0.0097, 0.0697], ["O", "8c", 0.21, 0.2105, 0.4904], ["O", "8c", 0.2136, 0.212, 0.3683], ["O", "8c", 0.215, 0.2171, 0.6483]], "relaxed_in": "r²SCAN+U (U = 1.7 eV on Mn)", "starting_structure": "a calculated one from the Materials Project"}, "ground_state": {"method": "r²SCAN+U", "program": "dft", "energy_above_hull_meV_per_atom": 7, "magnetic_order": "antiferromagnetic"}, "notes_on_the_results": {"notes": ["Electrons, whose edge lies at Γ: 0.35 mₑ along a, 0.37 along b and 400 along c, with a harmonic mean of 0.54. Their density-of-states mass, with all bands and valleys, is 1.44 mₑ. Two bands of one spin meet at the edge, to within 5 meV.", "Holes, whose edge lies at the zone-boundary point k = (0.5, 0.5, 0): 4.63 mₑ along a, 6.62 along b and 110 along c, with a harmonic mean of 7.97. Their density-of-states mass, with all bands and valleys, is 11.5 mₑ. Two bands of one spin meet at the edge, to within 5 meV.", "HSE06 puts the valence top at Γ, so the holes' masses may differ from these.", "The gap of these bands, 1.50 eV, is well under HSE06's, 2.59, but HSE06 can overstate the gaps of such compounds, so either may be the nearer."], "on_the_method": {"known_error": "We have no test on magnets or on bands as narrow as its holes', whose masses depend strongly on the functional and the U, and whose real carriers often hop as small polarons."}}, "run_times": {"this_property": ["r²SCAN+U single point with band energies, 11 runs (68 atoms, 50 k-points, spin-polarised): from 85 s (bands at 1 k-point) to 5.6 min (bands at 160 k-points) on 16 vCPUs (AMD EPYC), summing to 41 min.", "BoltzTraP2, band interpolation and Boltzmann transport (68 atoms, 70 bands, 555 irreducible k-points): 27 s on 4 vCPUs (AMD EPYC).", "Together these used 11 vCPU-hours."]}}